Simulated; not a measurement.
{"formula": "Sc2MgMnC", "space_group": "P4/mmm", "property": "Bader charges", "method": {"name": "r²SCAN, with Bader's analysis of the density", "program": "our DFT code", "known_error": "In our tests on over 100 crystals, our DFT code's and VASP's mean charges of an element differed by 0.01 e in the median, and by about 0.3 e at most, in perchlorates, where our DFT code's match a calculation with all the electrons."}, "notes": ["A Bader charge is not an oxidation state: in a salt it's usually smaller, and in an alloy it also counts how the atoms share the space.", "Our own script averages the atoms' charges, and gives any maximum of the density on a bond between two like atoms of a non-metal or metalloid to those atoms.", "Electrons between the atoms, as in an electride, count as an atom's unless the density has a maximum there.", "The remaining notes are on the crystal's structure and ground state.", "r²SCAN can give a metal moments that are too large, or that the real one lacks, and can choose the wrong order."], "values": {"mean_charges_e": {"Sc": 1.39, "Mg": -0.06, "Mn": -0.57, "C": -2.15}, "mean_basin_volumes_Å3": {"Sc": 13.0, "Mg": 19.3, "Mn": 23.9, "C": 16.0}}, "structure": {"cell": {"a": 4.616, "c": 3.992}, "sites": [["Sc", "2e", 0, 0.5, 0.5], ["Mg", "1a", 0, 0, 0], ["Mn", "1c", 0.5, 0.5, 0], ["C", "1d", 0.5, 0.5, 0.5]], "relaxed_in": "r²SCAN", "starting_structure": "a calculated one from the Alexandria database"}, "ground_state": {"method": "r²SCAN", "program": "our DFT code", "energy_above_hull_meV_per_atom": 23, "magnetic_order": "antiferromagnetic"}, "run_times": {"this_property": ["Our DFT code, r²SCAN single point with Bader charges (10 atoms, 512 k-points, spin-polarised): 44 s on 4 vCPUs (AMD EPYC)."]}}